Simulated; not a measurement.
{"formula": "Ba3Er4O9", "space_group": "R32", "property": "relaxed structure and formation energy", "method": {"name": "r²SCAN", "program": "our DFT code", "known_error": "On compounds of trivalent lanthanides with 4f in the core in our tests, it missed measured volumes by 1.5% and five formation enthalpies by 0.1 eV per atom on average. Its competing phases and elements may have used one too. Put on one zero, their energies agreed within 0.13 meV per atom in nine of ten, but about one magnetic run in fifty ended in another state."}, "notes": ["The hull is built from a list of measured and predicted phases of these elements, in the same method. Most of those were relaxed by a learned potential and then loosely by DFT, which in a few left the potential's cell as it was.", "A label such as Ba1 counts that element's sites, in the structure's order.", "The formation energy is relative to bcc Ba, hcp Er (taken without spin, though weak 5d moments would lower that metal by about 20 meV per atom in r²SCAN with 4f frozen) and O₂ molecules.", "Er is calculated as trivalent, with its 4f electrons held in the core, so their moment and levels are left out. Its PAW file is pslibrary's, regenerated with an added f projector that was set by agreement with VASP.", "Holding 4f in the core leaves false steps in formation energy from one lanthanide to the next. In our tests against measurement, and relative to La₂O₃, the sesquioxides in plain r²SCAN are bound too weakly by 0.4 eV for each Pr, 0.25 for Nd and 0.1 for Sm, and too strongly by up to 0.1 for Tb to Er and 0.2 for Tm. Gd's and Lu's, with 4f in the valence, are 0.15 and 0.2 too weak on that scale. The steps are smaller in alloys. The energy above the hull mostly cancels these steps. A frozen 4f shell overstates the lanthanides' contraction. In our r²SCAN tests against measured cells, insulators' volumes were typically 2% too large with Pr or Nd and 1 to 2% too small with Dy to Tm, against 0.5% too large with Y, La or Lu.", "The gap in r²SCAN is usually too narrow, but the 4f levels that are left out, above all Pr's and Tb's, can really lie inside a wide gap, and make the real one narrower still."], "structure": {"cell": {"a": 6.041, "c": 25.128}, "sites": [["Ba", "3a", 0, 0, 0], ["Ba", "6c", 0, 0, 0.4177], ["Er", "6c", 0, 0, 0.1569], ["Er", "6c", 0, 0, 0.2819], ["O", "9d", 0.5569, 0, 0], ["O", "18f", 0.0132, 0.4536, 0.4438]], "relaxed_in": "r²SCAN", "before_relaxation": {"source": "a measured one from the Crystallography Open Database", "space_group": "R3", "cell": {"a": 6.086, "c": 25.077}, "sites": [["Ba", "3a", 0, 0, 0], ["Ba", "3a", 0, 0, 0.1633], ["Ba", "3a", 0, 0, 0.5767], ["Er", "3a", 0, 0, 0.2992], ["Er", "3a", 0, 0, 0.429], ["Er", "3a", 0, 0, 0.7425], ["Er", "3a", 0, 0, 0.8615], ["O", "9b", 0.0037, 0.5673, 0.5823], ["O", "9b", 0.009, 0.419, 0.03], ["O", "9b", 0.0917, 0.3413, 0.4723]]}}, "values": {"formation_energy_eV_per_atom": -3.533, "energy_above_hull_meV_per_atom": 11, "band_gap_eV": 3.86, "gap_is_direct": true, "least_direct_gap_eV": 3.86, "density_g_per_cm3": 7.68, "volume_Å3_per_atom": 16.54, "magnetic_order_without_4f_moments": "none", "dimensions_of_bonding": 3, "is_polar": false, "nearest_neighbours_Å": {"Er–O": 2.18, "Ba–O": 2.68}, "neighbours": {"Ba1": "12 O (3 at 2.68, 6 at 3.33 and 3 at 3.36 Å) [distorted BaO₁₂ cuboctahedron]", "Ba2": "9 O (3 at 2.77, 3 at 2.78 and 3 at 3.41 Å) and 1 Er at 3.41 Å", "Er1": "6 O (3 at 2.18 and 3 at 2.38 Å) [ErO₆ trigonal prism]", "Er2": "6 O (3 at 2.20 and 3 at 2.26 Å) [ErO₆ octahedron, angles 82 to 95°]", "O1": "2 Er at 2.20 Å (162° apart) and 4 Ba (1 at 2.68, 2 at 2.77 and 1 at 3.36 Å)", "O2": "3 Er (1 at 2.18, 1 at 2.26 and 1 at 2.38 Å) and 3 Ba (1 at 2.78, 1 at 3.33 and 1 at 3.41 Å)"}, "shortest_distances_of_other_pairs_Å": {"Er–Er": 3.14}, "lowest_mixture_of_other_formulas": [{"formula": "BaEr2O4", "space_group": "Pnma", "share_of_atoms": 0.875, "formation_energy_eV_per_atom": -3.656, "structure_is_from": "the Materials Project"}, {"formula": "BaO", "space_group": "Fm-3m", "share_of_atoms": 0.125, "formation_energy_eV_per_atom": -2.759, "structure_is_from": "the Materials Project"}], "energy_above_that_mixture_meV_per_atom": 11}, "measured": ["Measured at an unlisted temperature, in space group R3: a = 6.086 Å and c = 25.077 Å (Müller-Buschbaum and Schrandt, Journal of Alloys and Compounds, 1993; COD 2002600). The relaxed volume is 1.3% smaller. The relaxed crystal is more symmetric than the measured one: its cell's shape differs by strains of up to 0.6%, and its atoms are displaced by up to 0.22 Å.", "Measured on Ba3Er4O9 (R3): volume 16.76 Å³/atom (diffraction)."], "notes_on_the_results": {"notes": ["DFT reaches this structure both by itself and after a learned potential has taken the relaxation's first steps. No distortion of lower symmetry was looked for, except any that an order of spins or orbitals brings, so the crystal may be unstable against one.", "The crystal's relaxation began in space group R3 with 16 atoms in the primitive cell, and ended within 0.03 Å of the higher symmetry of space group R32.", "Through its 12 O, Ba1 shares faces with 6 Ba and 8 Er, and corners with 6 Ba and 6 Er. Through its 9 O, Ba2 shares faces with 3 Ba and 4 Er, edges with 6 Er, and corners with 9 Ba. Through its 6 O, Er1 shares faces with 1 Ba and 1 Er, edges with 6 Ba and 3 Er, and corners with 3 Ba and 3 Er (Er–O–Er 161°). Through its 6 O, Er2 shares faces with 7 Ba and 1 Er, and corners with 6 Er (Er–O–Er 161 to 162°).", "No other structure of this formula was found to lie lower.", "No moments survive from a start with parallel spins.", "The band gap is direct, at Γ."]}, "run_times": {"relaxation_and_ground_state": ["Our DFT code, r²SCAN single point, 2 runs (16 atoms, 49 k-points, spin-polarised): 20 to 21 s each on 4 vCPUs (AMD EPYC).", "Our DFT code, r²SCAN relaxation, 2 runs (16 atoms): 13 s (196 k-points, 2 steps) and 16 s (49 k-points, 8 steps) on 16 vCPUs (AMD EPYC).", "Our DFT code, r²SCAN relaxation (16 atoms, 25 k-points, 6 steps): 14 s on 4 vCPUs (AMD EPYC).", "Our DFT code, r²SCAN single point with band energies (16 atoms, 49 k-points, bands at 50 k-points): 9 s on 16 vCPUs (AMD EPYC).", "Our DFT code, r²SCAN single point with band energies (16 atoms, 49 k-points, bands at 3 k-points): 11 s on 4 vCPUs (AMD EPYC).", "Together these used 15 vCPU-minutes."]}}